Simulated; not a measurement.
{"title": "Si₂H₆(g) + H* → SiH₃* + SiH₄(g), at a surface Si atom on H-covered Si(001)-2×1, strained by +3.0% in its plane", "sort": "exchange with a surface group", "process": "epitaxy on Si from the vapour, or its doping, pretreatment or contamination", "equation": "Si₂H₆(g) + H* → SiH₃* + SiH₄(g)", "surface": "H-covered Si(001)-2×1, strained by +3.0% in its plane: rows of dimers, eight to a cell. Each dangling bond bears H. The site is a surface Si atom. In the equation, * marks a group on the surface.", "molecules": ["disilane"], "series": [{"series": "exchange with a surface group, as the strain changes (reaction: Si₂H₆(g) + H* → SiH₃* + SiH₄(g); crystal: Si; face: (001)-2×1; cover of the other sites: H; at a surface Si atom)", "what_changes": "the strain", "here": "strained by +3.0% in its plane"}, {"series": "exchange with a surface group, as the reaction changes (crystal: Si; face: (001)-2×1; cover of the other sites: H; strain: strained by +3.0% in its plane; at a surface Si atom)", "what_changes": "the reaction", "here": "Si₂H₆(g) + H* → SiH₃* + SiH₄(g)"}], "method": {"slab": "The slab has 7 atomic layers, and was built, before its strain, at the bulk's r²SCAN+rVV10 lattice constants. Its lowest two layers are held, as is the underside's ending of H. The top's reconstruction and cover were chosen, and weren't tested against others. For this record DFT relaxed all but the 64 held atoms of the slab's 160 (Si₁₁₂H₄₈), in a periodic cell of 15.84 by 15.84 Å at 90° (2.51 nm²) that is 27.5 Å high.", "dft": "Plane-wave PAW DFT in our DFT code, with a cutoff of 510 eV (around which the plane waves fade out), the single k-point (0.25, 0.25), Gaussian smearing of 0.02 eV and a dipole correction. Each gas is one molecule in a box, at the same cutoff. Structures were converged on r²SCAN+rVV10's own forces, to 0.03 eV/Å unless a doubt says otherwise, by our optimiser, in which a learned potential only chooses the next point. Each energy is then a single point with a search for lower electronic states, magnetic ones included. The values in HSE06-D3(BJ), rev-vdW-DF2, RPBE and ωB97M-V are such single points on r²SCAN+rVV10's structures, and not those methods' own minima or saddles. RPBE has no dispersion term, so can put a state that dispersion binds, as it does a large adsorbed molecule, far too high.", "search": "Paths were searched with the potential PET-MAD (PET-MAD-S 1.6, learned from r²SCAN without spin), with D3(BJ) added. From 2 choices of reacting atoms it relaxed 112 poses with the bonds half made, tried to climb from 17 of them to saddles, and drove the bonds from 10 other starts, and found 11 paths, repeats included. The choices were of these sorts: the two bonds swap partners; the molecule's Si atom gives one of its own H atoms to the leaving group, and takes the surface's. 4 of the lowest paths were then tried in DFT. The record gives one that runs downhill from the gas if there is one, and otherwise the lowest, preferring those without side reactions. Each saddle has a negative curvature in DFT, and was followed down on both sides. A lower path, or another reaction altogether, may exist. Any barrier between the gas and the path's start wasn't searched for in DFT.", "clusters": "A value “on a cluster” is the slab's in ωB97M-V, plus the named method's less ωB97M-V's on H16Si6, which is cut from each structure around the reacting atoms, with H on its 8 cut bonds. A gas is its own cluster. Those runs are our DFT code's, all-electron and scalar-relativistic, with the functionals in x2c-TZVPPall with added diffuse functions, and with no counterpoise correction. CCSD(T) is on restricted Hartree–Fock orbitals, with a frozen core and frozen natural orbitals, in x2c-TZVPPall, and MP2 adds the step to x2c-QZVPPall with diffuse functions, without extrapolating. Whatever the cluster leaves out, such as most of a molecule's binding by dispersion, stays the hybrid's. As a test of the cut, the change from r²SCAN+rVV10 to ωB97M-V in the barrier differs by 0.02 eV between cluster and slab, or 1% of that value.", "zero_point_terms": "They are harmonic, from the vibrations of 14 atoms at and around the reacting bonds, with all the others held. Each is for r²SCAN+rVV10's own states, and needn't suit a method whose value is between others.", "warnings": "The optimiser's points go through the program's interface for dynamics, which can warn of a trajectory's energy whenever the search jumps to an unrelated structure. A real change of electronic state at a given structure shows against its single point, and is then listed as a doubt."}, "known_errors": ["This sort of step hasn't been checked against measurements. Where 17 of our saddles' energies from the gas were set against experiments, mostly for small molecules on silicon and metals, r²SCAN+rVV10 was off by 0.38 eV on average (70% of their mean size), and too low in 16. On the same structures the error was 0.30 eV (55%) in rev-vdW-DF2, 0.28 eV (51%) in RPBE.", "In 94 random steps of this kind, a second search with two to four times the tries found a path more than 0.1 eV lower, or one with no barrier, in 6, where barriers averaged 1.0 eV. Six slower ones hadn't ended, and neither search can find a mechanism that wasn't among its routes.", "On our structures, mostly of non-metals, VASP's single points repeated 133 of r²SCAN+rVV10's barriers to 0.008 eV on average (1% of their mean size), and 159 reaction energies to 0.012 eV (1%). A finer k-mesh moved such values by under 0.01 eV on average (under 1%), and by 0.17 eV at most.", "Energies are electronic ones, extrapolated to no smearing, with no zero-point, thermal or entropy terms and no spin–orbit coupling. They hold for this slab and coverage, and the slab's size wasn't varied for this case."], "reacting_bonds": {"site_and_mechanism": "the molecule's Si atom gives one of its own H atoms to the leaving group, and takes the surface's", "bonds_to_form": ["Si161–Si11", "Si161–H159", "H166–Si162"], "bonds_to_break": ["Si161–Si162", "Si161–H166", "Si11–H159"]}, "outcome": "One saddle was found on the path.", "values": [{"quantity": "barrier", "definition": "The energy of the saddle less that of the adsorbed complex. The path itself starts 0.08 eV above the latter, and no barrier between those two was calculated.", "eV": {"r²SCAN+rVV10": 1.91, "CCSD(T) on a cluster": 1.97, "HSE06-D3(BJ)": 1.86, "rev-vdW-DF2": 1.77, "RPBE": 1.66, "ωB97M-V": 1.87}, "agreement": "The slab's 4 methods with dispersion span 0.14 eV, or 7% of r²SCAN+rVV10's value.", "zero_point_term_to_add_eV": {"r²SCAN+rVV10": -0.05}}, {"quantity": "saddle's energy from the gas", "definition": "The energy of the saddle less that of the reactants apart. It's negative where the saddle lies below the gas's level.", "eV": {"r²SCAN+rVV10": 1.53, "CCSD(T) on a cluster": 1.47, "HSE06-D3(BJ)": 1.3, "rev-vdW-DF2": 1.38, "RPBE": 2.01, "ωB97M-V": 1.35}, "agreement": "The slab's 4 methods with dispersion agree on the sign, and span 0.23 eV, or 15% of r²SCAN+rVV10's value. RPBE, without dispersion, has the same sign as r²SCAN+rVV10.", "zero_point_term_to_add_eV": {"r²SCAN+rVV10": -0.01}}, {"quantity": "reverse barrier", "definition": "The energy of the saddle less that of the path's end.", "eV": {"r²SCAN+rVV10": 2.04, "CCSD(T) on a cluster": 2.1, "HSE06-D3(BJ)": 2.01, "rev-vdW-DF2": 1.94, "RPBE": 1.97, "ωB97M-V": 1.97}, "agreement": "The slab's 4 methods with dispersion span 0.10 eV, or 5% of r²SCAN+rVV10's value.", "zero_point_term_to_add_eV": {"r²SCAN+rVV10": -0.04}}, {"quantity": "largest rise", "definition": "Each method's own largest rise from one state to a later one, between the reactants and the products, among the states that it calculated. In r²SCAN+rVV10 it's from the adsorbed complex to the saddle.", "eV": {"r²SCAN+rVV10": 1.91, "CCSD(T) on a cluster": 1.97, "HSE06-D3(BJ)": 1.86, "rev-vdW-DF2": 1.77, "RPBE": 2.01, "ωB97M-V": 1.87}, "agreement": "The slab's 4 methods with dispersion span 0.14 eV, or 7% of r²SCAN+rVV10's value.", "zero_point_term_to_add_eV": {"r²SCAN+rVV10": -0.05}}, {"quantity": "adsorption energy", "definition": "The energy of the adsorbed complex less that of the reactants apart. It's negative where the gas binds, before it reacts. Only places near the reacting sites were searched.", "eV": {"r²SCAN+rVV10": -0.37, "CCSD(T) on a cluster": -0.5, "HSE06-D3(BJ)": -0.55, "rev-vdW-DF2": -0.39, "RPBE": 0.35, "ωB97M-V": -0.52}, "agreement": "The slab's 4 methods with dispersion agree on the sign, and span 0.18 eV, or 49% of r²SCAN+rVV10's value. RPBE, without dispersion, has the opposite sign to r²SCAN+rVV10.", "zero_point_term_to_add_eV": {"r²SCAN+rVV10": 0.04}}, {"quantity": "reaction energy", "definition": "The energy of the products apart less that of the reactants apart. It's negative where the step releases energy. The surface after was relaxed from this path's end, and may not be in its lowest form.", "eV": {"r²SCAN+rVV10": -0.29, "CCSD(T) on a cluster": -0.34, "HSE06-D3(BJ)": -0.39, "rev-vdW-DF2": -0.32, "RPBE": -0.11, "ωB97M-V": -0.33}, "agreement": "The slab's 4 methods with dispersion agree on the sign, and span 0.10 eV, or 34% of r²SCAN+rVV10's value. RPBE, without dispersion, has the same sign as r²SCAN+rVV10.", "zero_point_term_to_add_eV": {"r²SCAN+rVV10": -0.01}}, {"quantity": "reaction energy before anything leaves", "definition": "The energy of the path's end less that of the reactants apart.", "eV": {"r²SCAN+rVV10": -0.51, "CCSD(T) on a cluster": -0.63, "HSE06-D3(BJ)": -0.7, "rev-vdW-DF2": -0.56, "RPBE": 0.04, "ωB97M-V": -0.62}, "agreement": "The slab's 4 methods with dispersion agree on the sign, and span 0.19 eV, or 37% of r²SCAN+rVV10's value. RPBE, without dispersion, has the opposite sign to r²SCAN+rVV10.", "zero_point_term_to_add_eV": {"r²SCAN+rVV10": 0.03}}, {"quantity": "desorption energy of what leaves", "definition": "The energy of the products apart less that of the path's end. It includes the surface's relaxation afterwards, and no barrier to it was searched for.", "eV": {"r²SCAN+rVV10": 0.22, "CCSD(T) on a cluster": 0.29, "HSE06-D3(BJ)": 0.32, "rev-vdW-DF2": 0.24, "RPBE": -0.15, "ωB97M-V": 0.29}, "agreement": "The slab's 4 methods with dispersion agree on the sign, and span 0.10 eV, or 45% of r²SCAN+rVV10's value. RPBE, without dispersion, has the opposite sign to r²SCAN+rVV10.", "zero_point_term_to_add_eV": {"r²SCAN+rVV10": -0.04}}], "rate_constants": {"about": "log₁₀ of rates in s⁻¹ over one saddle at one site, by harmonic transition-state theory. Each takes its method's energies, and r²SCAN+rVV10's quantum vibrations of the atoms that the zero-point terms cover, with those under 50 cm⁻¹ raised to that. The spread is that of the methods with dispersion. It isn't the whole error, since tunnelling, other paths, anharmonic motion and the other atoms' entropy are left out. None is given where a barrier is too low for the theory, or from a molecule that the method binds by under 3kT. They haven't been checked against measurements, and aren't rates of growth or etching.", "tables": [{"of": "From the gas over the saddle. It's for a free site and an ideal gas at 1 Torr, and holds while adsorbed molecules mostly desorb again. None is given where they would mostly fill the site.", "rates": [{"celsius": 400, "log10_per_second": {"r²SCAN+rVV10": -9.2, "CCSD(T) on a cluster": -8.7, "HSE06-D3(BJ)": -7.5, "rev-vdW-DF2": -8.1, "RPBE": -12.8, "ωB97M-V": -7.8}, "spread_in_decades": 1.7}, {"celsius": 600, "log10_per_second": {"r²SCAN+rVV10": -6.4, "CCSD(T) on a cluster": -6.0, "HSE06-D3(BJ)": -5.1, "rev-vdW-DF2": -5.5, "RPBE": -9.2, "ωB97M-V": -5.3}, "spread_in_decades": 1.3}, {"celsius": 800, "log10_per_second": {"r²SCAN+rVV10": -4.6, "CCSD(T) on a cluster": -4.3, "HSE06-D3(BJ)": -3.5, "rev-vdW-DF2": -3.9, "RPBE": -6.8, "ωB97M-V": -3.7}, "spread_in_decades": 1.1}, {"celsius": 1000, "log10_per_second": {"r²SCAN+rVV10": -3.4, "CCSD(T) on a cluster": -3.1, "HSE06-D3(BJ)": -2.4, "rev-vdW-DF2": -2.7, "RPBE": -5.2, "ωB97M-V": -2.6}, "spread_in_decades": 1.0}]}, {"of": "From the adsorbed complex over the saddle. The molecule can desorb instead, so this doesn't rank gases by how readily they react.", "rates": [{"celsius": 400, "log10_per_second": {"r²SCAN+rVV10": -1.2, "CCSD(T) on a cluster": -1.6, "HSE06-D3(BJ)": -0.8, "rev-vdW-DF2": -0.1, "RPBE": null, "ωB97M-V": -0.9}, "spread_in_decades": 1.5}, {"celsius": 600, "log10_per_second": {"r²SCAN+rVV10": 2.1, "CCSD(T) on a cluster": 1.7, "HSE06-D3(BJ)": 2.3, "rev-vdW-DF2": 2.9, "RPBE": null, "ωB97M-V": 2.3}, "spread_in_decades": 1.2}, {"celsius": 800, "log10_per_second": {"r²SCAN+rVV10": 4.1, "CCSD(T) on a cluster": 3.8, "HSE06-D3(BJ)": 4.3, "rev-vdW-DF2": 4.8, "RPBE": null, "ωB97M-V": 4.3}, "spread_in_decades": 1.0}, {"celsius": 1000, "log10_per_second": {"r²SCAN+rVV10": 5.5, "CCSD(T) on a cluster": 5.2, "HSE06-D3(BJ)": 5.7, "rev-vdW-DF2": 6.0, "RPBE": null, "ωB97M-V": 5.6}, "spread_in_decades": 0.8}]}, {"of": "Backwards from the path's end over the saddle. The molecule can desorb instead, so this doesn't rank gases by how readily they react.", "rates": [{"celsius": 400, "log10_per_second": {"r²SCAN+rVV10": -3.4, "CCSD(T) on a cluster": -3.9, "HSE06-D3(BJ)": -3.2, "rev-vdW-DF2": -2.7, "RPBE": null, "ωB97M-V": -2.9}, "spread_in_decades": 1.2}, {"celsius": 600, "log10_per_second": {"r²SCAN+rVV10": null, "CCSD(T) on a cluster": -0.3, "HSE06-D3(BJ)": 0.2, "rev-vdW-DF2": null, "RPBE": null, "ωB97M-V": 0.4}}, {"celsius": 800, "log10_per_second": {"r²SCAN+rVV10": null, "CCSD(T) on a cluster": null, "HSE06-D3(BJ)": 2.3, "rev-vdW-DF2": null, "RPBE": null, "ωB97M-V": null}}]}]}, "notes": ["Where two minima follow each other on the path, the saddle between them wasn't located. They can differ in conformation or in bonding."], "states": {"about": "All of these are r²SCAN+rVV10's, unless a key names another method. An atom's number is its place in the cell, and a bonded neighbour is any atom within about 1.3 times the sum of the covalent radii, which at a saddle can be a mere contact. Energies count from the surface before the step, with any arriving gas far away. An imaginary wavenumber is from DFT's curvature along a direction that the optimiser's model gave, so its size is a lower limit. Stiff vibrations are the harmonic ones above 1300 cm⁻¹, of the atoms around the reacting bonds alone. Bader's charges are left out where their basins were doubtful, and on a slab with covalent bonds between like atoms, where their signs can mislead. Löwdin's are on another scale, and are too positive by the electrons that their orbitals miss, as their mean shows. A slab's gap and edges are those of the whole thin slab at its k-points, surface states and underside included, so they aren't the material's own. Those points omit Γ, so they can overstate even the slab's gap, and serve only to compare states. Where a molecule has no bound empty level, its LUMO is a state of its box. The dipole is the whole cell's, and is positive where its positive end is on top.", "in_order": [{"state": "the surface before the step", "is": "a minimum", "lengths_Å": {"Si11–H159": 1.49}, "stiff_vibrations_per_cm": [2149, 2156], "bonded_neighbours_Å": {"Si11": "H159 1.49, Si23 2.39, Si27 2.39, Si12 2.42", "H159": "Si11 1.49"}, "loewdin_charges_e": {"Si11": 0.15, "H159": -0.04, "mean of all atoms": 0.04}, "gap_eV": {"r²SCAN+rVV10": 1.64, "HSE06-D3(BJ)": 2.09}, "band_edges_from_the_vacuum_eV": {"r²SCAN+rVV10": {"highest_filled": -5.43, "lowest_empty": -3.79}, "HSE06-D3(BJ)": {"highest_filled": -5.67, "lowest_empty": -3.58}}, "dipole_e_Å": 0.14}, {"state": "the arriving gas", "is": "a molecule of Si₂H₆", "lengths_Å": {"H166–Si162": 3.17, "Si161–Si162": 2.34, "Si161–H166": 1.48}, "stiff_vibrations_per_cm": [2209, 2214, 2215, 2216, 2224, 2225], "bonded_neighbours_Å": {"Si161": "H166 1.48, H167 1.48, H168 1.48, Si162 2.34", "Si162": "H165 1.48, H164 1.48, H163 1.48, Si161 2.34", "H166": "Si161 1.48"}, "loewdin_charges_e": {"Si161": 0.4, "Si162": 0.4, "H166": -0.07, "mean of all atoms": 0.05}, "homo_lumo_gap_eV": {"r²SCAN+rVV10": 7.19, "HSE06-D3(BJ)": 7.45}}, {"state": "the adsorbed complex", "is": "a minimum off the path, the lowest that was found with the gas whole, which may lie at another site", "energy_eV": -0.37, "lengths_Å": {"H166–Si162": 3.19, "Si161–Si162": 2.35, "Si161–H166": 1.49, "Si161–H159": 2.87, "Si162–H154": 2.87}, "stiff_vibrations_per_cm": [2139, 2154, 2180, 2189, 2204, 2210, 2212, 2218], "bonded_neighbours_Å": {"H154": "Si10 1.50", "H159": "Si11 1.50", "Si161": "H168 1.49, H166 1.49, H167 1.49, Si162 2.35", "Si162": "H164 1.49, H165 1.49, H163 1.49, Si161 2.35", "H166": "Si161 1.49"}, "loewdin_charges_e": {"H154": -0.07, "H159": -0.07, "Si161": 0.37, "Si162": 0.37, "H166": -0.06, "mean of all atoms": 0.04}, "gap_eV": {"r²SCAN+rVV10": 1.64, "HSE06-D3(BJ)": 2.09}, "dipole_e_Å": 0.14}, {"state": "the path's start", "is": "a minimum", "energy_eV": -0.29, "lengths_Å": {"Si161–Si11": 4.48, "Si161–H159": 3.37, "H166–Si162": 3.17, "Si161–Si162": 2.34, "Si161–H166": 1.49, "Si11–H159": 1.49}}, {"state": "the saddle", "is": "a saddle", "energy_eV": 1.53, "lengths_Å": {"Si161–Si11": 3.29, "Si161–H159": 2.2, "H166–Si162": 1.55, "Si161–Si162": 2.72, "Si161–H166": 1.82, "Si11–H159": 1.51}, "angles_deg": {"Si162–Si161–Si11": 168, "H166–Si161–Si11": 159, "H159–Si11–Si161": 34, "Si162–Si161–H159": 166, "H166–Si161–H159": 137, "Si11–H159–Si161": 124, "Si161–Si162–H166": 40, "Si161–H166–Si162": 107}, "imaginary_wavenumber_per_cm": 63, "stiff_vibrations_per_cm": [1843, 2066, 2068, 2083, 2155, 2191, 2258, 2280], "bonded_neighbours_Å": {"Si11": "H159 1.51, Si23 2.38, Si27 2.38, Si12 2.42", "H159": "Si11 1.51", "Si161": "H167 1.51, H168 1.51, H166 1.82, Si162 2.72", "Si162": "H165 1.47, H163 1.48, H164 1.49, H166 1.55, Si161 2.72", "H166": "Si162 1.55, Si161 1.82"}, "loewdin_charges_e": {"Si11": 0.17, "H159": -0.05, "Si161": 0.06, "Si162": 0.61, "H166": -0.01, "mean of all atoms": 0.04}, "gap_eV": {"r²SCAN+rVV10": 1.62, "HSE06-D3(BJ)": 2.08}, "dipole_e_Å": 0.22}, {"state": "intermediate 1", "is": "a minimum", "energy_eV": -0.45, "lengths_Å": {"Si161–Si11": 2.34, "Si161–H159": 1.49, "H166–Si162": 1.48, "Si161–Si162": 5.54, "Si161–H166": 5.8, "Si11–H159": 3.18}, "stiff_vibrations_per_cm": [2147, 2192, 2206, 2211, 2223, 2230, 2235, 2240], "bonded_neighbours_Å": {"Si11": "Si161 2.34, Si27 2.39, Si23 2.39, Si12 2.42", "H159": "Si161 1.49", "Si161": "H159 1.49, H167 1.49, H168 1.49, Si11 2.34", "Si162": "H163 1.48, H164 1.48, H166 1.48, H165 1.48", "H166": "Si162 1.48"}, "loewdin_charges_e": {"Si11": 0.0, "H159": -0.07, "Si161": 0.41, "Si162": 0.54, "H166": -0.07, "mean of all atoms": 0.04}, "gap_eV": {"r²SCAN+rVV10": 1.64, "HSE06-D3(BJ)": 2.09}, "dipole_e_Å": 0.15}, {"state": "the path's end", "is": "a minimum", "energy_eV": -0.51, "lengths_Å": {"Si161–Si11": 2.34, "Si161–H159": 1.49, "H166–Si162": 1.48, "Si161–Si162": 5.72, "Si161–H166": 6.1, "Si11–H159": 3.18}, "stiff_vibrations_per_cm": [2147, 2195, 2206, 2209, 2210, 2231, 2236, 2239], "bonded_neighbours_Å": {"Si11": "Si161 2.34, Si23 2.39, Si27 2.39, Si12 2.42", "H159": "Si161 1.49", "Si161": "H168 1.49, H159 1.49, H167 1.49, Si11 2.34", "Si162": "H165 1.48, H164 1.48, H166 1.48, H163 1.49", "H166": "Si162 1.48"}, "loewdin_charges_e": {"Si11": 0.0, "H159": -0.07, "Si161": 0.41, "Si162": 0.53, "H166": -0.07, "mean of all atoms": 0.04}, "gap_eV": {"r²SCAN+rVV10": 1.64, "HSE06-D3(BJ)": 2.1}, "dipole_e_Å": 0.15}, {"state": "the surface after the step", "is": "a minimum", "lengths_Å": {"Si161–Si11": 2.34, "Si161–H159": 1.49, "Si11–H159": 3.18}, "stiff_vibrations_per_cm": [2148, 2194, 2208, 2212], "bonded_neighbours_Å": {"Si11": "Si161 2.34, Si27 2.39, Si23 2.39, Si12 2.42", "H159": "Si161 1.49", "Si161": "H168 1.49, H159 1.49, H167 1.49, Si11 2.34"}, "loewdin_charges_e": {"Si11": 0.0, "H159": -0.07, "Si161": 0.41, "mean of all atoms": 0.04}, "gap_eV": {"r²SCAN+rVV10": 1.64, "HSE06-D3(BJ)": 2.09}, "band_edges_from_the_vacuum_eV": {"r²SCAN+rVV10": {"highest_filled": -5.43, "lowest_empty": -3.79}, "HSE06-D3(BJ)": {"highest_filled": -5.68, "lowest_empty": -3.59}}, "dipole_e_Å": 0.14}, {"state": "the leaving gas", "is": "a molecule of SiH₄", "lengths_Å": {"H166–Si162": 1.48}, "stiff_vibrations_per_cm": [2237, 2243, 2243, 2244], "bonded_neighbours_Å": {"Si162": "H166 1.48, H164 1.48, H165 1.48, H163 1.48", "H166": "Si162 1.48"}, "loewdin_charges_e": {"Si162": 0.56, "H166": -0.08, "mean of all atoms": 0.05}, "homo_lumo_gap_eV": {"r²SCAN+rVV10": 8.81, "HSE06-D3(BJ)": 9.02}}]}, "structures": {"about": "Positions in Å of the reacting groups and the atoms that hold them, with the vacuum along +z. The slab is periodic in its plane, so two bonded atoms may be printed a cell apart. The minima and saddles are r²SCAN+rVV10's.", "the path's start": "Si11 8.69 7.92 14.78; Si12 11.11 7.92 14.77; Si23 8.05 5.94 13.61; Si27 8.05 9.90 13.60; H159 8.21 7.92 16.19; Si161 5.63 6.26 17.59; Si162 3.52 5.67 18.44; H163 3.46 4.22 18.75; H164 3.28 6.43 19.70; H165 2.43 6.00 17.48; H166 6.69 5.56 18.36; H167 5.77 5.90 16.16; H168 5.84 7.73 17.73", "the saddle": "Si11 8.71 7.92 14.73; Si12 11.13 7.92 14.76; Si23 8.04 5.93 13.61; Si27 8.04 9.91 13.59; H159 8.28 7.96 16.17; Si161 6.46 6.99 16.94; Si162 4.58 5.75 18.47; H163 5.30 4.49 18.26; H164 4.12 5.83 19.88; H165 3.42 5.95 17.58; H166 5.51 6.98 18.50; H167 7.57 6.68 17.92; H168 6.28 8.45 17.30", "the path's end": "Si11 8.68 7.92 14.78; Si12 11.10 7.92 14.77; Si23 8.05 5.94 13.59; Si27 8.05 9.90 13.59; H159 8.22 6.67 17.67; Si161 7.84 7.91 16.96; Si162 5.95 2.54 17.45; H163 5.94 2.24 16.00; H164 4.73 1.95 18.07; H165 5.95 4.01 17.65; H166 7.16 1.95 18.07; H167 6.36 8.00 16.90; H168 8.36 9.08 17.72"}, "run_times": ["relaxations with the learned potential PET-MAD and D3(BJ) (160 atoms): 37 s on 8 vCPUs (AMD EPYC).", "search for the step's paths with the learned potential PET-MAD and D3(BJ) (168 atoms): 6,970 s on 16 vCPUs (AMD EPYC).", "r²SCAN+rVV10 relaxation in our DFT code, with the learned potential PET-MAD choosing the steps, 5 runs (160 to 168 atoms): 53 to 118 s each on 16 vCPUs (AMD EPYC, Intel Xeon).", "r²SCAN+rVV10 single point in our DFT code, with a search for lower electronic states, 9 runs (160 to 168 atoms): 99 to 250 s each on 16 vCPUs (AMD EPYC, Intel Xeon).", "r²SCAN+rVV10 relaxation of a molecule in our DFT code, with the learned potential PET-MAD choosing the steps, 2 runs (5 to 8 atoms): 16 to 19 s each on 8 vCPUs (AMD EPYC).", "r²SCAN+rVV10 single point of a molecule in our DFT code, with a search for lower electronic states, 2 runs (5 to 8 atoms): 18 to 25 s each on 8 vCPUs (AMD EPYC).", "r²SCAN+rVV10 search for saddles and their ends in our DFT code, with the learned potential PET-MAD choosing the steps (168 atoms): 2,978 s on 16 vCPUs (AMD EPYC).", "rev-vdW-DF2 single point of a molecule in our DFT code, with a search for lower electronic states, 2 runs (5 to 8 atoms): 11 s each on 8 vCPUs (AMD EPYC).", "RPBE single point of a molecule in our DFT code, with a search for lower electronic states, 2 runs (5 to 8 atoms): 6 to 7 s each on 8 vCPUs (AMD EPYC).", "HSE06-D3(BJ) single point of a molecule in our DFT code, with a search for lower electronic states, 2 runs (5 to 8 atoms): 12 to 13 s each on 8 vCPUs (AMD EPYC).", "ωB97M-V single point of a molecule in our DFT code, with a search for lower electronic states, 2 runs (5 to 8 atoms): 37 to 54 s each on 8 vCPUs (AMD EPYC).", "rev-vdW-DF2 single point in our DFT code, with a search for lower electronic states (160 atoms): 105 s on 16 vCPUs (AMD EPYC).", "RPBE single point in our DFT code, with a search for lower electronic states (160 atoms): 80 s on 16 vCPUs (AMD EPYC).", "HSE06-D3(BJ) single point in our DFT code, with a search for lower electronic states (160 atoms): 19 s on one H200.", "ωB97M-V single point in our DFT code, with a search for lower electronic states (160 atoms): 69 s on one H200.", "rev-vdW-DF2 single points on 5 structures in our DFT code, with a search for lower electronic states (168 atoms): 618 s on 16 vCPUs (AMD EPYC).", "RPBE single points on 5 structures in our DFT code, with a search for lower electronic states (168 atoms): 417 s on 16 vCPUs (AMD EPYC).", "HSE06-D3(BJ) single points on 5 structures in our DFT code, with a search for lower electronic states (168 atoms): 94 s on one H200.", "ωB97M-V single points on 5 structures in our DFT code, with a search for lower electronic states (168 atoms): 346 s on one H200.", "r²SCAN+rVV10 force constants by finite differences in our DFT code, 6 runs (160 to 168 atoms): 832 to 2,970 s each on 16 vCPUs (AMD EPYC, Intel Xeon).", "r²SCAN+rVV10 force constants by finite differences in our DFT code, 2 runs (5 to 8 atoms): 59 to 80 s each on 8 vCPUs (AMD EPYC).", "single points of a molecule or a capped cluster in HSE06-D3(BJ), ωB97M-V, r²SCAN+rVV10, in a triple-zeta basis, in our DFT code, 8 runs (5 to 22 atoms): 4 to 14 s each on 8 vCPUs (AMD EPYC).", "CCSD(T) of a molecule or a capped cluster in a triple-zeta basis, with MP2 in a quadruple-zeta one, in our DFT code, 4 runs (5 to 17 atoms): 5 to 64 s each on 8 vCPUs (AMD EPYC).", "CCSD(T) of a molecule or a capped cluster in a triple-zeta basis, with MP2 in a quadruple-zeta one, in our DFT code, 4 runs (22 atoms): 51 to 97 s each on 16 vCPUs (AMD EPYC)."]}